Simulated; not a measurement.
{"formula": "Ba3Sr3AuZn2", "space_group": "Imm2", "property": "magnetic moments under pressure", "method": {"name": "r²SCAN, from cells of slightly less and more volume with the shape and atoms relaxed, at 0 K", "program": "dft", "known_error": "In our tests of r²SCAN on three strongly magnetic metals, the net moment's fall with pressure was within 12% of the measured one in two of them, but three times too small in YFe₂, and in 29 crystals whose d ln m/d ln V was 1 or more, another meta-GGA found no magnetic order in half, and typically differed by a factor of two in the rest."}, "notes": ["The values leave out spin–orbit coupling.", "The remaining notes are on the crystal's structure and ground state.", "r²SCAN can give a metal moments that are too large, or that the real one lacks, and can choose the wrong order."], "caution": "Some of these results are doubtful; see the notes after them.", "structure": {"cell": {"a": 10.463, "b": 15.026, "c": 9.067}, "sites": [["Ba", "2a", 0, 0, 0], ["Ba", "2b", 0, 0.5, 0.4821], ["Ba", "4d", 0, 0.2003, 0.576], ["Ba", "4d", 0, 0.2987, 0.087], ["Sr", "4c", 0.2423, 0, 0.6452], ["Sr", "8e", 0.2419, 0.3704, 0.7646], ["Au", "2a", 0, 0, 0.3853], ["Au", "2b", 0, 0.5, 0.8939], ["Zn", "8e", 0.2482, 0.1637, 0.8968]], "relaxed_in": "r²SCAN", "starting_structure": "a calculated one from the Alexandria database"}, "values": {"log_moment_slope_with_log_volume": 0.72, "hydrostatic_bulk_modulus_GPa": 18.0}, "ground_state": {"method": "r²SCAN", "program": "dft", "energy_above_hull_meV_per_atom": 84, "magnetic_order": "ferromagnetic", "kind_of_order_is_decided_in_this_method": false}, "notes_on_the_results": {"notes": ["With 2% less and more volume (steps of 0.02 in ln V), and the shape and atoms relaxed, in the same magnetic order, the pressure changes by +0.37 and −0.35 GPa, which is a bulk modulus of 18.0 GPa. Each 1% of volume changes a by 0.23%, b by 0.36% and c by 0.41%.", "The integral of the spin density's size, which is 0.29 μB per atom, changes by −1.54% when squeezed and by +1.34% when stretched, so d ln m/d ln V is 0.72. The net moment changes by −0.010 and +0.002 μB per formula unit.", "Its elastic constants didn't settle whether the structure is mechanically stable, and these results are for it with its symmetry kept.", "The remaining notes are on the crystal's structure and ground state.", "The crystal's relaxation began in space group P-62m with 9 atoms in the primitive cell, and didn't keep that symmetry.", "The magnetic order is undecided, since the lowest states are too close to rank with confidence."]}, "run_times": {"this_property": ["r²SCAN relaxation in a fixed cell, 8 runs (18 atoms, 144 k-points, spin-polarised): from 96 s (1 step) to 12 min (4 steps) on 16 vCPUs, summing to 39 min."]}}